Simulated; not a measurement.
{"formula": "U(BH4)4", "space_group": "Cmcm", "property": "surface energy and band edges", "of": {"face": "(0 1 0)", "termination": "6 H, with 2 B at 0.41 Å beneath it as cut"}, "method": {"name": "r²SCAN+rVV10 on a slab", "program": "dft"}, "notes": ["The cut breaks 8.8 U–H (2.40 Å) bonds per nm², for the two new faces together.", "The slab is bare and stoichiometric. A learned potential (PET-OMat) chose its cut and starting positions, from which r²SCAN+rVV10 relaxed it, with its middle held.", "The values leave out spin–orbit coupling.", "The remaining notes are on the crystal's structure and ground state.", "A real form can lie above another if it is made at high pressure or temperature. DFT can also misrank two forms, as r²SCAN puts rutile above anatase, and hcp Co above bcc.", "A partly filled 5f shell has several states in r²SCAN, and a calculation can end in one that is up to 0.1 eV per atom above the lowest, with another gap and another ranking of the magnetic orders.", "The ground state's moments on uranium are the spins alone, without the orbital moments that spin–orbit coupling brings. The real moments on uranium, and their order, may be quite different, or they may vanish.", "r²SCAN puts the filled 5f levels of uranium too high and the empty ones too low, so the real gap may be much wider than r²SCAN's.", "r²SCAN+rVV10 can choose the wrong magnetic order, or give one to a crystal that really has none."], "caution": "Some of these results are doubtful; see the notes after them.", "values": {"surface_energy_J_per_m2": null, "ionisation_energy_eV": null, "electron_affinity_eV": null}, "structure": {"cell": {"a": 7.883, "b": 7.794, "c": 11.596}, "sites": [["U", "4c", 0, 0.1954, 0.25], ["B", "8f", 0, 0.2648, 0.0392], ["B", "8g", 0.2135, 0.9046, 0.25], ["H", "8f", 0, 0.3014, 0.5606], ["H", "8f", 0, 0.3913, 0.104], ["H", "8g", 0.1375, 0.4531, 0.25], ["H", "8g", 0.2024, 0.7474, 0.25], ["H", "16h", 0.1266, 0.182, 0.0707], ["H", "16h", 0.1475, 0.0405, 0.662]], "relaxed_in": "r²SCAN+rVV10", "starting_structure": "a calculated one from the Materials Project", "slab": {"atoms": 168, "thickness_A": 15.6, "surface_cell": {"a": 7.88, "b": 11.6, "gamma": 90.0}}}, "ground_state": {"method": "r²SCAN+rVV10", "program": "dft", "energy_above_hull_meV_per_atom": 7, "magnetic_order": "ferromagnetic", "kind_of_order_is_decided_in_this_method": false}, "notes_on_the_results": {"notes": ["Those differ slightly, which adds to the error of any difference between the runs, and can by itself fail a check.", "The slab, or the cell that it's set against, may not have kept the crystal's state of spins and orbitals, since the slab has under a quarter of that cell's gap. So its figures are unreliable, and none is given as a value.", "The remaining notes are on the crystal's structure and ground state.", "The crystal lies 7 meV per atom above another structure of this formula, one from the Materials Project in space group P4_32_12.", "The magnetic order is undecided, since the lowest states are too close to rank with confidence."], "on_the_method": {"known_error": "None applies, since it gives no value."}}, "run_times": {"this_property": ["The learned potential PET-OMat, first guess at the structure, which DFT may not use (42 atoms): 21 s on 4 vCPUs (AMD EPYC).", "The learned potential PET-OMat, screening and relaxations of candidate slabs, 8 runs: from 8 s (at most 96 atoms) to 18 min (at most 200 atoms, 10 faces) on 16 vCPUs, summing to 53 min.", "r²SCAN+rVV10 single point, 2 runs (spin-polarised, cell with vacuum): 11 min (168 atoms, 35 k-points) and 51 min (252 atoms, 12 k-points) on 16 vCPUs (AMD EPYC).", "r²SCAN+rVV10 single point, 7 runs (spin-polarised): from 17 s (42 atoms, 108 k-points) to 3.2 min (252 atoms, 12 k-points, cell with vacuum) on 16 vCPUs (AMD EPYC), summing to 11 min.", "r²SCAN+rVV10 relaxation in a fixed cell, 3 runs (6 k-points, spin-polarised, cell with vacuum): from 6.5 min (168 atoms, 25 steps) to 12 min (168 atoms, 32 steps) on 16 vCPUs (AMD EPYC), summing to 26 min.", "r²SCAN+rVV10 single point with band energies, 3 runs (spin-polarised): from 9 s (42 atoms, 18 k-points, bands at 1 k-point) to 4.3 min (252 atoms, 12 k-points, bands at 14 k-points, cell with vacuum) on 16 vCPUs (AMD EPYC), summing to 4.6 min.", "HSE06 single point with band energies, 2 runs (42 atoms, 18 k-points, bands at 3 k-points, spin-polarised): 2.7 to 2.9 min each on 16 vCPUs (AMD EPYC).", "PBEsol+U single point, 2 runs (42 atoms, 8 k-points, spin-polarised): 11 to 12 s each on 4 vCPUs (AMD EPYC).", "PBEsol+U search for the lowest filling of the orbitals (42 atoms, 8 k-points, spin-polarised, light settings): 33 s on 4 vCPUs (AMD EPYC).", "HSE06 single point, with its SCF unconverged, 2 runs (168 atoms, 6 k-points, spin-polarised, cell with vacuum): 11 to 15 min each on 32 vCPUs (AMD EPYC).", "r²SCAN+rVV10 relaxation in a fixed cell, 2 runs (168 atoms, spin-polarised, cell with vacuum): 25 min (6 k-points, 8 steps) and 25 min (20 k-points, 4 steps) on 16 vCPUs (AMD EPYC).", "Together these used 70 vCPU-hours.", "These runs were for 4 cuts of its faces together."]}}